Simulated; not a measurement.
{"formula": "ZnSe3O9", "space_group": "Cc", "property": "orbital make-up of the electronic states", "method": {"name": "r²SCAN, with Löwdin's projections of the states", "program": "our DFT code", "known_error": "In our tests on 61 crystals, our DFT code and VASP agreed within 0.05 eV on a centre and 1 point on a share nine times in ten, but another choice of orbitals often changes a share by 10 to 60% of itself, and typically moves a centre by 0.1 eV, or by 0.3 for an early metal's d and 0.7 for a metal's p."}, "notes": ["Our DFT code projects the states on free atoms' orbitals, made orthogonal by Löwdin's method, and our own script averages over energy, so counts and shares are approximate.", "A shell's centre is the mean energy of the middle 80% of its filled states, over all its element's atoms, and its marks are the means around their 10% and 90% points. Its count includes its share of the bonds, so a formally empty shell has one too.", "What a shell has below the lowest energy that is counted, as in the 2s bands of N, O and F, is left out, so its count can be short.", "In our tests against measurement (in arXiv:1505.05245 and arXiv:2007.11150), r²SCAN put the d states of Zn and Cd 1.6 to 3.2 eV too high.", "Energies are from the valence-band top, and states are counted down to −12 eV, or −17 for Zn 3d. A shell may have gaps between its marks, so its centre is a mean and needn't be a level. Weight in a distant band can pull a mark far out, and the centre too.", "The shares of the highest filled and the lowest empty state are means over any states that are degenerate with them. Those within 0.3 eV can differ, since a flatter band nearby can outweigh that state.", "The rest of the states lies in shells that aren't named, such as most elements' outer s, or in no orbital, as between the atoms. At the lowest empty state it is so large that the named shells are a poor description. Most metals' empty p shells aren't projected on, so their neighbours' counts and shares take in part of that weight.", "These states are calculated without spin–orbit coupling, which would split Se 4p.", "The remaining notes are on the crystal's structure and ground state.", "The gap in r²SCAN is typically 20 to 30% too narrow, by our tests."], "caution": "The crystal's structure or ground state is in some doubt; see the notes after the results.", "values": {"filled_shells": {"Zn 3d": {"electrons_per_atom": 9.9, "centre_eV": -3.67, "lower_mark_eV": -5.1, "upper_mark_eV": -1.7}, "Se 4p": {"electrons_per_atom": 1.7, "centre_eV": -5.01, "lower_mark_eV": -7.8, "upper_mark_eV": -1.9}, "O 2p": {"electrons_per_atom": 4.8, "centre_eV": -2.4, "lower_mark_eV": -6.5, "upper_mark_eV": -0.4}}, "shares_within_0.3_eV_of_the_valence_band_top_percent": {"O 2p": 83, "Zn 3d": 6, "Se 4p": 4, "the rest": 7}, "shares_within_0.3_eV_of_the_conduction_band_bottom_percent": {"O 2p": 43, "Se 4p": 27, "the rest": 30}, "shares_of_the_highest_filled_state_percent": {"O 2p": 78, "Zn 3d": 7, "Se 4p": 6, "the rest": 9}, "shares_of_the_lowest_empty_state_percent": {"O 2p": 40, "Se 4p": 8, "the rest": 51}}, "structure": {"cell": {"a": 11.8, "b": 7.427, "c": 11.169, "beta": 125.86}, "sites": [["Zn", "4a", 0, 0.131, 0], ["Se", "4a", 0.1112, 0.1431, 0.8035], ["Se", "4a", 0.2026, 0.5134, 0.192], ["Se", "4a", 0.3049, 0.1736, 0.5891], ["O", "4a", -0.0058, 0.2165, 0.8272], ["O", "4a", 0.0272, -0.0055, 0.6709], ["O", "4a", 0.0686, 0.3637, 0.656], ["O", "4a", 0.1666, 0.3058, 0.1427], ["O", "4a", 0.1628, 0.0482, 0.5028], ["O", "4a", 0.2377, 0.4025, 0.569], ["O", "4a", 0.3356, 0.5486, 0.3611], ["O", "4a", 0.414, 0.1352, 0.7611], ["O", "4a", 0.3571, 0.1894, 0.4832]], "relaxed_in": "r²SCAN", "starting_structure": "a calculated one from the Alexandria database"}, "ground_state": {"method": "r²SCAN", "program": "our DFT code", "energy_above_hull_meV_per_atom": 70, "magnetic_order": "none"}, "notes_on_the_results": {"notes": ["The remaining notes are on the crystal's structure and ground state.", "The crystal's relaxation moved far from the starting structure."]}, "run_times": {"this_property": ["Our DFT code, r²SCAN single point with density of states (26 atoms, 5×5×5 k-mesh, 10×10×10 k-mesh for the density of states): 3.0 min on 16 vCPUs (AMD EPYC)."]}}